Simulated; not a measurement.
{"formula": "SrMg2S3", "space_group": "P-3m1", "property": "point defect", "of": {"defect": "Sr vacancy"}, "method": {"name": "r²SCAN supercell at one k-point, searched from several starting structures in PBEsol, corrected for its size, and set against HSE06's band edges", "program": "VASP 6.6.1, with our DFT code for the band edges and the permittivity, and pydefect 0.10.1 for the correction"}, "notes": ["Charges from +4 to −2 were calculated, in a supercell of 54 atoms whose images lie 11.6 Å apart. There, at one mean-value k-point, away from Γ, VASP relaxed 30 defect structures with PBEsol, and then, with r²SCAN, the best at each charge that the defect held. A relaxation stops, often at its first step in the second functional, once it is predicted to gain under 4 meV more in the first or 8 meV in the second, and that gain is counted. One that runs out of steps may have up to 50 meV left. The size correction (after Kumagai and Oba) uses a static permittivity of 13.7 to 15.2 by axis.", "At a charge of 0 or above, the vacancy's holes can bond the anions around it in many ways. So further starting structures brought those anions together, or moved one towards the empty site. The most promising new structures, if any, were also relaxed in r²SCAN, and count where it finds them clearly lower. A still lower one isn't ruled out.", "The remaining notes are on the crystal's structure and ground state.", "The gap in r²SCAN is typically 20 to 30% too narrow, by our tests."], "caution": "Some of these results are doubtful; see the notes after them.", "structure": {"cell": {"a": 3.875, "c": 9.542}, "sites": [["Sr", "1a", 0, 0, 0], ["Mg", "2d", "1/3", "2/3", 0.3461], ["S", "1b", 0, 0, 0.5], ["S", "2d", "1/3", "2/3", 0.8029]], "relaxed_in": "r²SCAN", "starting_structure": "a calculated one from the Open Quantum Materials Database"}, "values": {"host_band_gap_eV": 3.54, "stable_charges": [2, -2], "further_charges_may_be_stable": true, "transition_levels": [{"charges": "+2/-2", "above_valence_band_eV": 0.78, "below_conduction_band_eV": 2.76}], "formation_energy_with_fermi_level_at_valence_band_top_eV": {"+4": 0.02, "+2": -0.23, "+1": 0.98, "0": 1.33, "-2": 2.88}, "formation_energy_with_fermi_level_in_mid_gap_eV": -0.65, "growth_for_these_energies": {"favours_the_defect": "most", "chemical_potentials_from_elements_at_0_K_eV": {"Sr": -4.93}, "in_equilibrium_with": ["the phases into which the crystal would decompose, in its place", "elemental S", "solid SrS from the Materials Project"]}, "opposite_growth": {"chemical_potentials_from_elements_at_0_K_eV": {"Sr": -1.57}, "in_equilibrium_with": ["the phases into which the crystal would decompose, in its place", "elemental Mg", "solid MgS from the Materials Project", "solid SrS from the Materials Project"], "adds_to_formation_energy_eV": 3.35}, "capture_of_a_carrier": {"charge_before": 2, "captures": "electron", "zero_phonon_line_eV": 2.33, "relaxation_energy_eV": 1.51, "mean_phonon_energy_meV": 25, "huang_rhys_factor": 61.5, "classical_barrier_to_nonradiative_capture_eV": 0.11, "emission_peak_if_radiative_eV": 0.82, "emission_width_at_300_K_eV": 0.68}}, "ground_state": {"method": "r²SCAN", "program": "our DFT code", "energy_above_hull_meV_per_atom": 76, "magnetic_order": "none"}, "notes_on_the_results": {"notes": ["Aligned by the mean electrostatic potential, HSE06's valence-band top lies 0.43 eV below r²SCAN's, and its conduction-band bottom 0.12 eV above r²SCAN's, whose gap is 2.99 eV with the supercell's settings. Unless it is said below, a deep level stays put while those edges move, so its depth changes by that edge's shift.", "The level (+2/−2) takes more than one electron at once (negative U), and there the charge +1 lies 0.43 eV higher, 0 lies 0.00 eV higher and −1 lies 0.01 eV higher with its hole self-trapped (and its self-interaction taken out).", "At a charge of −2, its 6 nearest S (at first 2.92 Å away) move about 0.05 Å outwards. At a charge of +2, one S atom nearby moves 2.8 Å, into the empty site, and then has 2 S at 2.09 Å.", "At a charge of 0 it or the atoms near it can rearrange, but the best such structure that was found misses being stable by 0.00 eV where it comes nearest: its 6 nearest S (at first 2.92 Å away) move by up to 0.2 Å outwards and 0.8 Å inwards, and two S have formed a bond of 2.12 Å.", "These energies put the crystal 76 meV per atom above its competing phases of other formulas, so it is taken as level with them, which narrows the chemical potentials' range or fixes them.", "At a charge of +2 the defect can capture an electron from the conduction-band bottom, which frees 2.33 eV. The atoms then move, by 4.4 amu^½ Å in mass-weighted distance, and give 1.51 eV to phonons, so the emission peaks at 0.82 eV. Of that relaxation, 0.25 eV is the correction for the cell's size, mostly for the ions' polarisation beyond it. The motion and its forces are only those within the cell. By the forces that set off that motion, the phonons' mean energy is 25 meV, and so the Huang–Rhys factor is 61. That makes the band 0.45 eV wide at half its height in the cold, and 0.68 eV at 300 K. The two states' parabolas cross 0.11 eV up, which is the classical barrier to capture without light. Any error in HSE06's gap passes into these energies. This capture is at the level (+2/+1), 1.20 eV above the valence-band top and 2.33 eV below the conduction-band bottom. That isn't among the levels above, since the state at a charge of +1 misses being stable by 0.43 eV where it comes nearest. In that state, with one unpaired electron and 75% of the atoms' spin on two S, one S atom nearby moves 2.5 Å, into the empty site, and then has 1 S at 2.06 Å. Stiff modes rule the phonons' mean energy, so the Huang–Rhys factor is a lower bound. In our tests in GaN, this method's emission peaks were 0.15 to 0.9 eV too low.", "With the Fermi level at the valence-band top, the formation energy is 2.12 eV at a charge of −1. By these runs that charge is never stable.", "With the Fermi level less than 0.11 eV above the valence-band top, or less than 2.09 eV below the conduction-band bottom, its energy is below zero, so it would form until it had pushed the Fermi level back. No growth is in equilibrium with so unstable a crystal. Its own atoms' chemical potentials are on average 0.08 eV higher than those that are used, and one element's may be many times that, which would shift the formation energies, but not the levels.", "Only the nearest neighbours are listed, so longer bonds may be left out. HSE06 often makes so wide a gap too narrow, by a few tenths of an eV or, in the widest, by over 2 eV, so levels may lie further from one edge or both than is given, and one just inside the true gap may be missed. The edges' error also passes into the formation energies of charged states, and of those with a shallow or localised carrier."], "on_the_method": {"known_error": "This sort of defect wasn't checked systematically, but donors' levels deeper than 0.1 eV were 0.4 eV from measured ones on average, and anion vacancies' 0.6 eV; formation energies were 0.5 eV off for Schottky and Frenkel pairs, nearly all in halides, and a like calculation of neutral oxygen vacancies was 0.8 eV off."}}, "run_times": {"this_property": ["Our DFT code, r²SCAN single point (6 atoms, 72 k-points): 7 s on 4 vCPUs (Intel Xeon).", "Our DFT code, HSE06 single point with band energies (6 atoms, 50 k-points, bands at 2 k-points): 9 s on 16 vCPUs (AMD EPYC).", "Our DFT code, r²SCAN single point with band energies (6 atoms, 144 k-points, bands at 4 k-points): 8 s on 4 vCPUs (Intel Xeon).", "Our DFT code, r²SCAN DFPT Γ-point phonons, permittivity and Born charges with their ground state (6 atoms, 72 k-points, further k-points of its own for the field's response): 21 s on 4 vCPUs (Intel Xeon).", "pydefect, finite-size charge corrections, 38 runs: 2 to 5 s each on 4 vCPUs (AMD EPYC), summing to 1.8 min.", "Its runs, timed or not, include those on the perfect crystal, and any on an element, but not those behind its hull of competing phases."]}}